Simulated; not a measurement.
{"formula": "MnAm(SeO3)2Cl", "space_group": "P-1", "property": "orbital make-up of the electronic states", "method": {"name": "r²SCAN+U (U = 1.7 eV on Mn), with Löwdin's projections of the states", "program": "our DFT code", "known_error": "In our tests on eleven compounds of Cr to Ni, VASP's U, which acts on other orbitals than our DFT code's, gave the d states 1 to 9 points more of the valence edge, in one made the lowest empty state another band's, and moved the d states' centre up by up to 0.4 eV and the anion's p down by up to 0.6 in the five where those were compared, while another choice of orbitals often changes a share by 10 to 60% of itself."}, "notes": ["Our DFT code projects the states on free atoms' orbitals, made orthogonal by Löwdin's method, and our own script averages over energy, so counts and shares are approximate.", "A shell's centre is the mean energy of the middle 80% of its filled states, over all its element's atoms, and its marks are the means around their 10% and 90% points. Its count includes its share of the bonds, so a formally empty shell has one too.", "What a shell has below the lowest energy that is counted, as in the 2s bands of N, O and F, is left out, so its count can be short.", "Energies are from the valence-band top, and states are counted down to −12 eV. A shell may have gaps between its marks, so its centre is a mean and needn't be a level. Weight in a distant band can pull a mark far out, and the centre too.", "The U lowers the filled states of the shell that it acts on and raises the empty ones, so these figures depend on its size.", "In reality the 5f states of Am are much changed by spin–orbit coupling and by correlation, which are left out, so their figures are only a rough guide.", "The shares of the highest filled and the lowest empty state are means over any states that are degenerate with them. Those within 0.3 eV can differ, since a flatter band nearby can outweigh that state.", "The rest of the states lies in shells that aren't named, such as most elements' outer s, or in no orbital, as between the atoms. Most metals' empty p shells aren't projected on, so their neighbours' counts and shares take in part of that weight.", "The d shell of Am is wide enough to take in part of the neighbours' states, so its weight in the filled states can be too high.", "These states are calculated without spin–orbit coupling, which would split Se 4p.", "The remaining notes are on the crystal's structure and ground state.", "Nearly all the compounds of Am from which the hull is built are copies of like elements' compounds, so a missing competing phase is likelier than usual.", "A partly filled 5f shell has several states in r²SCAN, and a calculation can end in one that is up to 0.1 eV per atom above the lowest, with another gap and another ranking of the magnetic orders. In our tests against measurement, r²SCAN bound trivalent americium too weakly, by about 0.8 eV for each Am atom, and tetravalent by 0.4. So it can make americium divalent where it really isn't.", "The ground state's moments on americium are the spins alone, without the orbital moments that spin–orbit coupling brings. In trivalent americium, the usual kind, the orbital moment cancels the spin, so americium may really have no moment.", "r²SCAN puts the filled 5f levels of americium too high and the empty ones too low, so the real gap may be much wider than r²SCAN's, as it was by 1.5 to 2 eV in our tests of three dioxides.", "With spin–orbit coupling a gap in r²SCAN+U is usually too narrow, so it needn't be nearer the real one than the gap without.", "r²SCAN+U can choose the wrong magnetic order, or give one to a crystal that really has none."], "caution": "The crystal's structure or ground state is in some doubt; see the notes after the results.", "structure": {"cell": {"a": 7.069, "b": 7.266, "c": 8.145, "alpha": 86.53, "beta": 71.36, "gamma": 64.41}, "sites": [["Mn", "2i", 0.1968, 0.0948, 0.4774], ["Am", "2i", 0.1797, 0.1727, 0.9636], ["Se", "2i", 0.1748, 0.5244, 0.6757], ["Se", "2i", 0.2984, 0.7374, 0.181], ["Cl", "2i", 0.4334, 0.8532, 0.6647], ["O", "2i", 0.0825, 0.2737, 0.2795], ["O", "2i", 0.0996, 0.8868, 0.0922], ["O", "2i", 0.1135, 0.32, 0.6791], ["O", "2i", 0.1701, 0.8339, 0.3936], ["O", "2i", 0.1847, 0.5149, 0.8834], ["O", "2i", 0.4493, 0.8739, 0.1106]], "relaxed_in": "r²SCAN+U (U = 1.7 eV on Mn)", "starting_structure": "a guess, made by putting other elements into another crystal's structure, with its cell estimated from like compounds, by learned potentials and a fit to DFT's volumes"}, "values": {"filled_shells": {"Mn 3d": {"electrons_per_atom": 5.1, "centre_eV": -3.01, "lower_mark_eV": -5.0, "upper_mark_eV": -1.1}, "Am 6d": {"electrons_per_atom": 1.1, "centre_eV": -4.55, "lower_mark_eV": -7.3, "upper_mark_eV": -2.4}, "Am 5f": {"electrons_per_atom": 6.2, "centre_eV": -0.56, "lower_mark_eV": -2.1, "upper_mark_eV": -0.1}, "Se 4p": {"electrons_per_atom": 2.1, "centre_eV": -6.12, "lower_mark_eV": -7.4, "upper_mark_eV": -2.5}, "Cl 3p": {"electrons_per_atom": 5.6, "centre_eV": -3.02, "lower_mark_eV": -4.4, "upper_mark_eV": -1.8}, "O 2p": {"electrons_per_atom": 4.8, "centre_eV": -4.06, "lower_mark_eV": -7.0, "upper_mark_eV": -2.1}}, "shares_within_0.3_eV_of_the_valence_band_top_percent": {"Am 5f": 90, "O 2p": 6, "Cl 3p": 1, "Mn 3d": 1, "the rest": 1}, "shares_within_0.3_eV_of_the_conduction_band_bottom_percent": {"Am 5f": 88, "O 2p": 8, "Se 4p": 1, "Am 6d": 1, "the rest": 2}, "shares_of_the_highest_filled_state_percent": {"Am 5f": 84, "O 2p": 11, "Cl 3p": 1, "Mn 3d": 1, "Am 6d": 1, "the rest": 1}, "shares_of_the_lowest_empty_state_percent": {"Am 5f": 91, "O 2p": 4, "Se 4p": 1, "the rest": 3}, "other_spins_edge_below_the_valence_band_top_eV": 1.72, "other_spins_edge_above_the_conduction_band_bottom_eV": 2.32, "top_and_bottom_have_opposite_spins": false}, "ground_state": {"method": "r²SCAN+U", "program": "our DFT code", "energy_above_hull_meV_per_atom": 0, "magnetic_order": "ferromagnetic", "kind_of_order_is_decided_in_this_method": false}, "notes_on_the_results": {"notes": ["The remaining notes are on the crystal's structure and ground state.", "The magnetic order is undecided, since the lowest states are too close to rank with confidence.", "The gap depends on the order: in r²SCAN+U and on the same k-points, another state, with opposed spins and no net moment, has a gap that is 0.09 eV wider."]}, "run_times": {"this_property": ["Our DFT code, r²SCAN+U single point with density of states (22 atoms, 100 k-points, 648-point k-mesh for the density of states, spin-polarised): 5.5 min on 16 vCPUs (Intel Xeon)."]}}